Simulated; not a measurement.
{"formula": "Y3RuO7", "space_group": "Amm2", "property": "band gap", "method": {"name": "HSE06, without phonons or spin–orbit coupling", "program": "dft", "known_error": "In our one test on a magnet of a 4d or 5d metal HSE06's gap was about 2 eV wider than the measured one, and in 44 magnetic insulators of 3d metals it missed by 0.7 eV on average."}, "notes": ["Coordinates of k are in the reciprocal axes of the conventional cell.", "The remaining notes are on the crystal's structure and ground state.", "r²SCAN can choose the wrong magnetic order, or give one to a crystal that really has none."], "caution": "The crystal's structure or ground state is in some doubt; see the notes after the results.", "values": {"band_gap_eV": 2.29, "gap_type": "indirect", "valence_top_at": "zone-boundary point k = (0, 0.5, 0.5)", "conduction_bottom_at": "Γ", "least_direct_gap_eV": 2.5, "least_direct_gap_at": "zone-boundary point k = (0, 0.5, 0.5)"}, "structure": {"cell": {"a": 7.319, "b": 10.437, "c": 7.344}, "sites": [["Y", "4c", 0.2477, 0, 0], ["Y", "4d", 0, 0.2228, 0.3244], ["Y", "4e", 0.5, 0.2297, 0.7377], ["Ru", "4c", 0.2514, 0, 0.5339], ["O", "2a", 0, 0, 0.4536], ["O", "2b", 0.5, 0, 0.6233], ["O", "4d", 0, 0.1344, 0.0525], ["O", "4e", 0.5, 0.1326, 0.0079], ["O", "8f", 0.2139, 0.1274, 0.7287], ["O", "8f", 0.289, 0.1305, 0.3552]], "relaxed_in": "r²SCAN", "starting_structure": "a guess, made by putting other elements into another crystal's structure, and relaxing or resizing it with learned potentials"}, "ground_state": {"method": "r²SCAN", "program": "dft", "energy_above_hull_meV_per_atom": 0, "band_gap_eV": 1.05, "magnetic_order": "antiferromagnetic"}, "notes_on_the_results": {"notes": ["The remaining notes are on the crystal's structure and ground state.", "The crystal's relaxation began in space group Cmcm with 22 atoms in the primitive cell, and didn't keep that symmetry.", "The pattern of the opposed spins is in doubt, since the order that was lowest in rougher runs seems to lack a change of structure by which the ground state gained.", "The ground state leaves out spin–orbit coupling, which is strong on Ru, and can change or remove the moments, and with them the order and any gap."]}, "run_times": {"this_property": ["HSE06 single point with band energies (22 atoms, 36 k-points, bands at 7 k-points, spin-polarised): 2.2 min on 16 vCPUs (AMD EPYC)."]}}